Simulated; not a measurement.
{"formula": "Ra4LaIr3O12", "space_group": "C2/m", "property": "relaxed structure and formation energy", "method": {"name": "r²SCAN", "program": "Our DFT code, and our DFT code for spin–orbit coupling, in r²SCAN's locally collinear form", "known_error": "On oxides and halides in our tests, it missed measured formation enthalpies by 0.07 eV per atom and volumes by 1% on average."}, "notes": ["The values with spin–orbit coupling rest on a further run, with no atom moved and the spins started along c. All the others leave it out. In our tests on six compounds, our DFT code and VASP differed by 0.01 eV per atom on average in the coupling's effect on the formation energy.", "The hull is built from a list of measured and predicted phases of these elements, in the same method. Most of those were relaxed by a learned potential and then loosely by DFT, which in a few left the potential's cell as it was.", "In our tests the cohesive energies of 22 transition metals missed by 0.4 eV per atom on average, and a compound carries its elements' errors in proportion.", "A label such as Ra1 counts that element's sites, in the structure's order.", "The formation energy is relative to bcc Ra, double hcp La, fcc Ir and O₂ molecules.", "Our list of phases has no other structure of this formula, so none was compared.", "Nearly all the compounds of Ra from which the hull is built are copies of like elements' compounds, so a missing competing phase is likelier than usual.", "Radium has no stable isotope, so this crystal is radioactive.", "Its two gaps alone don't show whether spin–orbit coupling has inverted the bands.", "The magnetic orders were compared without spin–orbit coupling, which is strong on Ir, and can change which is lowest.", "r²SCAN can choose the wrong magnetic order, or give one to a crystal that really has none."], "caution": "Some of these results are doubtful; see the notes after them.", "values": {"formation_energy_eV_per_atom": -2.147, "energy_above_hull_meV_per_atom": 0, "cohesive_energy_eV_per_atom": 5.41, "band_gap_eV": 0.13, "gap_is_direct": true, "least_direct_gap_eV": 0.13, "density_g_per_cm3": 9.5, "volume_Å3_per_atom": 15.84, "magnetic_order": "antiferromagnetic", "kind_of_order_is_decided_in_this_method": true, "net_moment_μB_per_formula_unit": 0.0, "formation_energy_with_spin_orbit_eV_per_atom": -2.159, "band_gap_with_spin_orbit_eV": 0.21, "dimensions_of_bonding": 3, "is_polar": false, "nearest_neighbours_Å": {"Ir–O": 1.92, "La–O": 2.33, "Ra–O": 2.95}, "neighbours": {"Ra1 and Ra2": "12 O at 2.95 to 3.28 Å", "La": "6 O (4 at 2.33 and 2 at 2.34 Å) [LaO₆ octahedron]", "Ir1": "6 O (2 at 2.03 and 4 at 2.04 Å) and 2 Ir at 2.53 Å [IrO₆ octahedron, angles 85 to 95°]", "Ir2": "6 O at 1.92 to 2.07 Å and 1 Ir at 2.53 Å [IrO₆ octahedron, angles 84 to 93°]", "O1 and O3": "1 Ir at 1.92 to 1.95 Å, 1 La at 2.33 to 2.34 Å and 4 Ra at 3.01 to 3.28 Å", "O2 and O4": "2 Ir at 2.03 to 2.07 Å (76 to 77° apart) and 4 Ra at 2.95 to 3.08 Å"}, "shortest_distances_of_other_pairs_Å": {"Ra–Ir": 3.59, "Ra–La": 3.78}, "lowest_mixture_of_other_formulas": [{"formula": "Ra3LaIr2O9", "space_group": "P6_3/mmc", "share_of_atoms": 0.75, "formation_energy_eV_per_atom": -2.264, "structure_is_by_analogy": true}, {"formula": "RaIrO3", "space_group": "P6_3/mmc", "share_of_atoms": 0.25, "formation_energy_eV_per_atom": -1.775, "structure_is_by_analogy": true}], "energy_above_that_mixture_meV_per_atom": -5}, "structure": {"cell": {"a": 10.399, "b": 6.089, "c": 10.602, "beta": 109.31}, "sites": [["Ra", "4i", 0.1295, 0, 0.3904], ["Ra", "4i", 0.2843, 0, 0.8516], ["La", "2a", 0, 0, 0], ["Ir", "2d", 0, 0.5, 0.5], ["Ir", "4i", 0.4173, 0, 0.2475], ["O", "4i", 0.2286, 0, 0.1378], ["O", "4i", 0.3881, 0, 0.6243], ["O", "8j", 0.044, 0.2693, 0.863], ["O", "8j", 0.1133, 0.2648, 0.6243]], "relaxed_in": "r²SCAN", "before_relaxation": {"source": "a guess, made by putting other elements into another crystal's structure, with its cell estimated from like compounds, by learned potentials and a fit to DFT's volumes", "space_group": "C2/m", "cell": {"a": 10.497, "b": 6.028, "c": 10.822, "beta": 111.41}, "sites": [["Ra", "4i", 0.1296, 0, 0.3901], ["Ra", "4i", 0.2798, 0, 0.8548], ["La", "2a", 0, 0, 0], ["Ir", "2d", 0, 0.5, 0.5], ["Ir", "4i", 0.4264, 0, 0.2488], ["O", "4i", 0.2374, 0, 0.1197], ["O", "4i", 0.3773, 0, 0.6084], ["O", "8j", 0.0242, 0.2689, 0.8535], ["O", "8j", 0.1162, 0.2667, 0.6288]]}}, "notes_on_the_results": {"notes": ["DFT reaches this structure both by itself and after a learned potential has taken the relaxation's first steps. No distortion of lower symmetry was looked for, except any that an order of spins or orbitals brings, so the crystal may be unstable against one.", "Through its 12 O, Ra1 shares faces with 7 Ra, 1 La and 6 Ir, and corners with 9 Ra and 3 Ir. Through its 12 O, Ra2 shares faces with 7 Ra, 3 La and 4 Ir, and corners with 9 Ra and 3 Ir. Through its 6 O, La shares faces with 8 Ra, and corners with 6 Ir. Through its 6 O, Ir1 shares faces with 6 Ra and 2 Ir, and corners with 6 Ra. Through its 6 O, Ir2 shares faces with 7 Ra and 1 Ir, and corners with 3 Ra and 3 La.", "Against the structure on which the magnetic orders were first compared, the lowest one's relaxation strains the crystal by up to 1.0% and shifts atoms by up to 0.08 Å.", "The band gap is direct, at a point near k = (0, 0.39, 0.48). Here k is in the reciprocal axes of the conventional cell.", "Without a U, the gap in r²SCAN of a compound with moments on an open d shell can be several times too narrow.", "The two runs' gaps are 0.21 eV with the coupling and 0.14 eV without it. The gap with the coupling is given as it stands, so its difference from the ground state's own gap includes the change of PAW data. The spins' common axis was held where it started, and another may be lower in energy.", "With spin–orbit coupling, Ir's spin density can point many ways within each atom, and r²SCAN has no unique form for that. The run with it takes the locally collinear form, which follows the spin's direction at each point. The gap and Ir's spin can depend strongly on that choice, and on the code. The projected form, which is our DFT code's default and takes only the spin along one axis, tends to give narrower gaps, and the multicollinear form wider ones. None is known to be the most accurate. We haven't tested this form's energies or densities of states against another code."]}, "run_times": {"relaxation_and_ground_state": ["The learned potential PET-MAD, first guess at the structure, which DFT may not use (20 atoms): 17 s on 4 vCPUs (AMD EPYC).", "Our DFT code, r²SCAN single point, 3 runs (20 atoms): from 45 s (64 k-points, light settings) to 95 s (32 k-points, spin-polarised) on 4 vCPUs (Intel Xeon), summing to 3.9 min.", "Our DFT code, r²SCAN single point, 12 runs (spin-polarised, light settings): from 25 s (20 atoms, 100 k-points) to 82 s (40 atoms, 32 k-points) on 16 vCPUs, summing to 10 min.", "Our DFT code, r²SCAN relaxation, 11 runs: from 1.8 min (20 atoms, 108 k-points, 7 steps) to 21 min (40 atoms, 54 k-points, spin-polarised, 14 steps) on 16 vCPUs (Intel Xeon), summing to 1.8 h.", "Our DFT code, r²SCAN single point with band energies, 3 runs (20 atoms, 256 k-points, spin-polarised): from 5.1 min (bands at 35 k-points) to 6.5 min (bands at 151 k-points) on 16 vCPUs (Intel Xeon), summing to 18 min.", "Our DFT code, r²SCAN single point with band energies (20 atoms, 32 k-points, bands at 13 k-points, spin-polarised): 16 s on 16 vCPUs (Intel Xeon).", "Our DFT code, r²SCAN+SOC single point with band energies (20 atoms, 32 k-points, bands at 13 k-points, with a search for the band edges over many further k-points): 2.3 min on 16 vCPUs (Intel Xeon).", "Together these used 37 vCPU-hours."]}}